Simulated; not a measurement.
{"formula": "C10H10Br4", "space_group": "P2_1/c", "property": "band gap", "method": {"name": "HSE06, without phonons or spin–orbit coupling, but for the values that name the coupling", "program": "dft", "known_error": ""}, "notes": ["Coordinates of k are in the reciprocal axes of the conventional cell."], "values": {"band_gap_eV": 3.81, "gap_type": "indirect", "valence_top_at": "zone-boundary point k = (0, 0.5, 0)", "conduction_bottom_at": "zone-boundary point k = (0.5, 0, 0)", "least_direct_gap_eV": 3.92, "least_direct_gap_at": "zone-boundary point k = (0.5, 0, 0)", "band_gap_with_spin_orbit_eV": 3.78}, "structure": {"cell": {"a": 6.783, "b": 9.87, "c": 9.023, "beta": 103.27}, "sites": [["C", "4e", 0.0501, 0.0891, 0.1251], ["C", "4e", 0.1139, 0.1822, 0.2564], ["C", "4e", 0.1471, 0.589, 0.4679], ["C", "4e", 0.1921, 0.5007, 0.5915], ["C", "4e", 0.3117, 0.675, 0.4359], ["H", "4e", -0.0087, 0.232, 0.2939], ["H", "4e", 0.2181, 0.1351, 0.3521], ["H", "4e", 0.3116, 0.6837, 0.3158], ["H", "4e", 0.3443, 0.5006, 0.6636], ["H", "4e", 0.4601, 0.6438, 0.5007], ["Br", "4e", 0.2768, 0.1656, 0.6998], ["Br", "4e", 0.2877, 0.6344, 0.0023]], "relaxed_in": "r²SCAN+rVV10", "starting_structure": "a measured one from the Crystallography Open Database"}, "ground_state": {"method": "r²SCAN+rVV10", "program": "dft", "energy_above_hull_meV_per_atom": 103, "band_gap_eV": 3.08, "magnetic_order": "none"}, "notes_on_the_results": {"notes": ["The gap with spin–orbit coupling is HSE06's, less the 0.03 eV that the coupling takes from the gap in r²SCAN on this structure."]}, "run_times": {"this_property": ["HSE06 single point with band energies (48 atoms, 12 k-points, bands at 6 k-points): 21 s on 16 vCPUs (AMD EPYC).", "r²SCAN single point, 2 runs (48 atoms): 7 s (20 k-points) and 38 s (72 k-points) on 16 vCPUs.", "r²SCAN single point with band energies, 2 runs (48 atoms, 20 k-points): 10 s (bands at 21 k-points) and 14 s (bands at 76 k-points) on 16 vCPUs (AMD EPYC).", "r²SCAN+SOC single point with band energies (48 atoms, 20 k-points, with a search for the band edges over many further k-points): 30 s on 16 vCPUs (Intel Xeon).", "Together these used 32 vCPU-minutes.", "Of these, the runs added for a study of the band edges with spin–orbit coupling (methods run: r²SCAN, r²SCAN+SOC) used 26 vCPU-minutes.", "A calculation may also rest on runs that weren't added for it."]}}